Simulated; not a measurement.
{"material": "amorphous Sc₂O₃", "nominal_atomic_percent": {"O": 60.0, "Sc": 40.0}, "how_its_cells_were_made": "The learned potential PET-MAD-S 1.6 cooled 6 melts of about 100 atoms (starting temperature 3000 to 3700 K) at 81 to 620 K/ps, with its pressure corrected to DFT's, to 45% of their starting temperature, and then to 300 K in a few ps. VASP, in r²SCAN+rVV10 without spin, then relaxed each glass's atoms and volume at 0 K. Springs kept the hot anions from pairing. So fast a quench leaves more disorder than a real glass has, and the composition may really crystallise or unmix.", "cell": "Number 1 of 6. One cell's values scatter about the glass's.", "atoms_in_the_cell": {"O": 60, "Sc": 40}, "structure": {"method": "A learned potential's quench, last relaxed in r²SCAN+rVV10 by our DFT code.", "cubic_cell_side_angstrom": 10.535, "positions_angstrom": {"O": [[3.8, 0.94, 8.45], [0.52, 10.03, 0.44], [7.1, 2.92, 1.28], [6.23, 8.49, 10.3], [8.33, 0.47, 0.55], [6.38, 3.3, 8.88], [4.64, 9.26, 5.28], [2.03, 4.06, 5.72], [5.7, 6.66, 4.95], [4.35, 3.42, 0.19], [9.77, 9.44, 6.24], [3.16, 4.41, 2.56], [1.46, 9.1, 8.2], [8.79, 8.08, 0.02], [3.76, 6.29, 10.28], [3.51, 9.03, 0.12], [3.75, 3.67, 8.05], [7.21, 8.24, 7.55], [2.95, 6.8, 5.34], [6.14, 8.21, 2.51], [5.33, 0.71, 0.49], [4.41, 1.5, 5.82], [10.34, 6.93, 5.16], [9.28, 5.6, 10.25], [4.6, 4.26, 5.17], [1.12, 7.32, 0.19], [1.56, 4.3, 10.41], [0.99, 1.82, 8.61], [2.0, 6.36, 7.92], [9.37, 1.75, 7.0], [8.79, 8.07, 2.55], [7.68, 5.55, 7.64], [6.49, 0.58, 8.44], [1.97, 2.02, 3.3], [5.04, 5.99, 7.51], [5.63, 5.62, 2.49], [8.09, 5.51, 5.02], [6.4, 5.83, 10.46], [10.0, 2.59, 1.47], [6.83, 3.0, 6.34], [2.2, 1.72, 0.7], [7.71, 2.64, 3.8], [4.76, 2.25, 3.13], [0.61, 5.35, 2.32], [4.17, 8.81, 7.92], [9.52, 10.37, 8.75], [7.8, 8.2, 4.88], [7.2, 0.38, 5.54], [7.0, 0.12, 2.84], [8.6, 5.41, 2.4], [3.29, 7.24, 2.42], [10.0, 7.23, 8.04], [1.66, 1.27, 5.92], [10.2, 4.35, 7.71], [8.79, 2.72, 9.68], [10.15, 3.33, 4.9], [3.05, 10.14, 2.85], [0.97, 8.82, 3.24], [1.94, 9.38, 5.61], [9.8, 0.46, 3.78]], "Sc": [[5.25, 2.18, 7.62], [3.25, 5.22, 6.74], [2.88, 7.8, 9.16], [6.94, 1.73, 10.17], [5.3, 3.76, 1.85], [5.37, 7.79, 6.66], [4.1, 5.77, 3.83], [2.35, 5.78, 1.19], [9.8, 6.77, 1.38], [3.44, 10.41, 6.65], [4.97, 10.0, 9.52], [1.3, 0.33, 4.04], [8.31, 3.51, 7.9], [1.9, 9.03, 1.4], [10.37, 8.75, 9.54], [3.18, 2.79, 4.69], [8.65, 7.0, 6.45], [1.35, 3.23, 1.82], [5.13, 7.24, 1.0], [6.39, 9.41, 4.2], [0.4, 5.52, 9.05], [9.9, 5.1, 4.09], [8.4, 1.44, 2.33], [9.67, 8.83, 4.2], [0.45, 0.17, 7.32], [3.81, 1.08, 1.75], [0.64, 3.01, 6.66], [8.91, 1.76, 5.11], [6.38, 5.0, 6.05], [2.7, 2.57, 9.49], [7.24, 6.64, 3.43], [7.51, 9.24, 1.24], [8.68, 4.04, 0.8], [6.11, 1.93, 4.65], [10.23, 1.25, 10.21], [2.99, 8.46, 4.14], [1.08, 7.7, 6.59], [7.98, 10.19, 7.32], [5.03, 4.81, 9.36], [7.61, 6.93, 9.34]]}}, "density": {"method": "The volume that VASP's r²SCAN+rVV10 gave after the learned potential's quench.", "known_error": "It was 4% from the measured density (root mean square) in 45 oxide glasses and dense films.", "g_per_cm3": 3.92}, "thermal_conductivity": {"method": "Calculated by the harmonic theory of Allen and Feldman, in r²SCAN+rVV10 without spin, by our plane-wave PAW DFT code. That relaxed the cell's atoms again at its volume, to 0.003 eV/Å, and found its force constants by perturbation theory, at 500 eV and Γ. They were interpolated to 4×4×4 wavevectors, with the long-ranged forces of the Born charges. A mode's diffusivity sums its couplings to the others by the heat flux, and we gave that sum's delta function a Gaussian's standard deviation of 1.2 meV, which is four spacings of the lower half of the modes. The modes have Bose–Einstein statistics, and the structure is frozen at every temperature. Anharmonicity, the long free paths of sound waves, any electrons' heat and a film's interfaces are left out.", "known_error": "It usually reads low, and it failed its check on films. For about 55 bulk oxide glasses at room temperature, it gave a median 0.8 of the measured value, and 0.65 to 1.1 for eight in ten. About a quarter of those were measured as diffusivities, which we multiplied by our own heat capacities. For 19 oxide and nitride films the median was 0.8 too, but that range was 0.5 to 1.6, and it predicted the changes between one laboratory's films no better than assuming none. In–Zn and In–Ga–Zn oxides read 0.45 to 0.75, and no oxide of Hf or Zr could be checked. Other temperatures are nearly unchecked, and the cold values can be much lower still, as Si₃N₄'s was at 100 K.", "at_300_k_w_per_m_k": 1.38, "along_x_y_and_z_at_300_k_w_per_m_k": [1.35, 1.4, 1.41], "by_temperature_w_per_m_k": {"100 K": 0.621, "150 K": 0.931, "200 K": 1.14, "250 K": 1.29, "300 K": 1.38, "400 K": 1.5, "500 K": 1.56, "600 K": 1.6}}, "dielectric_response": {"method": "Perturbation theory in r²SCAN+rVV10 by our DFT code, on a shifted 2×2×2 mesh, with the ions' part from the harmonic modes at Γ. One soft mode can dominate that part in a cell.", "known_error": "These weren't themselves checked against measurements. In 356 oxide cells both constants were a median 2% above those of a method in VASP, whose static constant erred by about 25% against measured oxides. That one was 1.6 to 1.8 times too high for five of nine films with much La or Zr, and only 0.4 to 0.6 of the four highest measured constants, those of Nb₂O₅, SrTa₂O₆, LaLuO₃ and a bismuth borate.", "electronic_dielectric_constant": 4.44, "static_dielectric_constant": 23.2, "mean_born_charges_e": {"O": -2.51, "Sc": 3.77}}, "notes_on_the_results": {"remarks": ["5 of the 6 melts showed Bragg peaks at first, and ended amorphous only when cooled again, faster."]}, "run_times": ["r²SCAN+rVV10 relaxation, perturbation theory with a field and Allen–Feldman sums in our DFT code (100 atoms): 498 s on 16 vCPUs (AMD EPYC)."]}